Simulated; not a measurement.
{"formula": "ScMg4Zr", "space_group": "Pmmm", "property": "optical response and colour of a metal", "method": {"name": "r²SCAN", "program": "dft", "known_error": "In our tests on 21 metals, its reflectance near 633 nm missed the measured one by 4 percentage points in the median, but by 19 to 28 in copper, TiN and AuAl₂, and in an earlier test by 38 in VN."}, "notes": ["The spectrum is that of independent particles, without local fields or spin–orbit coupling. The free electrons' damping isn't calculated, but taken as 0.1 eV. The transitions between bands are smeared by 0.1 eV, and their lifetimes, which would smooth peaks and dips, are left out.", "A reflectance is a flat surface's at normal incidence, and the colour is that of its mirror reflection in daylight. They and ε are means over polarisations. The film is free-standing and has that mean ε, and the sunlight is AM1.5G. The sphere is far smaller than the wavelength, and a value for a range is a mean over photon energy.", "These are the figures of the magnetic order that is given, and can change much with that order. The plasma energy and colour can be far off if the moments are false.", "The lowest plasmon is taken as the first energy at which ε₁ rises through zero with an ε₂ under 2, or under 5 if that zero is sharp. The strongest peak of energy loss can lie far higher. Over 8 eV ε₁ often grazes zero, so the plasmon can be many eV wide, and another zero could have counted. Its energy hasn't been tested against measurement."], "caution": "The crystal's structure or ground state is in some doubt; see the notes after the results.", "values": {"unscreened_plasma_energy_of_free_electrons_eV": 3.58, "least_unscreened_plasma_energy_over_polarisations_eV": 2.65, "polarisation_of_plasmon_and_onset": "along a", "lowest_plasmon_eV": 12.82, "interband_onset_eV": null, "reflectance_percent": {"450 nm": 55, "550 nm": 65, "633 nm": 69, "650 nm": 69}, "permittivity_at_633_nm": {"ε1": -12, "ε2": 15}, "interband_ε2": {"0.5 eV": 66, "0.75 eV": 50, "1 eV": 40, "1.25 eV": 33, "1.5 eV": 23, "2 eV": 14, "3 eV": 5.3, "5 eV": 9.3}, "plasmonic_quality_−ε1/ε2_at_633_nm": 0.77, "colour_CIELAB": {"L*": 85, "a*": -1, "b*": 9, "C*": 9}, "sunlight_absorbed_by_an_opaque_piece_percent": 35, "daylight_through_a_10_nm_film_percent": 34, "width_of_hyperbolic_range_eV": 0.0, "absorption_of_a_small_sphere_in_water_um2_per_um3": {"400 to 700 nm": 30, "700 to 1350 nm": 4.5}, "mean_interband_ε2_from_800_to_2500_nm": 41}, "structure": {"cell": {"a": 3.129, "b": 5.02, "c": 8.7}, "sites": [["Sc", "1a", 0, 0, 0], ["Mg", "2s", 0.5, 0, 0.335], ["Mg", "2t", 0.5, 0.5, 0.1679], ["Zr", "1g", 0, 0.5, 0.5]], "relaxed_in": "r²SCAN", "starting_structure": "a calculated one from the Alexandria database"}, "ground_state": {"method": "r²SCAN", "program": "dft", "energy_above_hull_meV_per_atom": 80, "magnetic_order": "ferromagnetic", "kind_of_order_is_decided_in_this_method": false}, "notes_on_the_results": {"notes": ["The free electrons' plasma energy is 3.58 eV (4.7 along a, 2.7 along b and 3.1 along c). The plasmon is given for light polarised along a, where the crystal conducts best. That polarisation's ε₁ first rises through zero at 3.19 eV, but with an ε₂ of 4.3 that is too damped to count as a plasmon. With such a loss a zero counts only if its width is under a fifth of its energy, and this one's width is 0.77 eV. The lowest zero that is sharp, or has little loss, is the plasmon at 12.82 eV.", "Up to 8 eV, the mean ε₂ of the transitions between bands has a local peak of 12 at 4.4 eV. For light polarised along a, the ε₂ of the transitions between bands is already over 1 at 0.3 eV, the lowest energy that is looked at, so no onset is given. A clear window, in which it stays under 1 just above the plasmon, is looked for only where the plasmon lies under 5 eV.", "At 633 nm, by axis, ε is −16 + 10i along a, −9.5 + 18i along b and −9.3 + 17i along c. Depending on the polarisation, it reflects 78% along a, 64% along b and 64% along c, a contrast of 15 points by the unrounded values.", "Between 0.5 and 5 eV, a small sphere of it in water absorbs with its most prominent peak at 3.02 eV, where its cross-section for each volume is 58 μm² per μm³ and ε is −1.7 + 4.3i for the polarisation that absorbs most. The sphere's plasmon needs ε₁ near −3.5 and a small ε₂.", "From 0.39 eV to 0.58 eV, ε₁ is negative for one polarisation and positive for another, and that is the widest of several such stretches. But to count as hyperbolic it has to be larger in size than ε₂ in both, and no such range is 0.05 eV wide. Within that stretch it comes nearest at 0.48 eV, where ε is −95 + 99i along a, 13 + 78i along b and −20 + 57i along c.", "The remaining notes are on the crystal's structure and ground state.", "The magnetic order is undecided, since the lowest states are too close to rank with confidence. DFT often gives a metal weak moments that the real one lacks, so this one's may not be real."]}, "run_times": {"this_property": ["r²SCAN single point with independent-particle optics (6 atoms, 616 k-points, 308-point k-mesh for the optics, 83 bands, k·p interpolation between the k-points, spin-polarised): 1.8 min on 4 vCPUs (AMD EPYC)."]}}